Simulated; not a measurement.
{"formula": "AcReO4F2", "space_group": "P1", "property": "refractive index and optical absorption", "method": {"name": "r²SCAN by independent particles, moved to HSE06's gap, without excitons, local fields, phonons or spin–orbit coupling", "program": "dft", "known_error": "In our tests on 54 crystals with direct gaps over 1.2 eV, it missed the refractive index measured below the gap by 3% on average, while Abbe numbers were about a quarter too high, and absorption near the edge was often only half the measured."}, "notes": ["If p, d or f levels of Re form a band edge, spin–orbit coupling mixes them, which can brighten a weak or forbidden transition, though not one that parity forbids.", "The onsets share the error of HSE06's gap. In our tests on 35 oxides of early transition metals to which it gave over 4 eV, HSE06's gap was always wider than the measured one, mostly an edge of absorption, by 1.0 eV on average.", "The remaining notes are on the crystal's structure and ground state.", "The gap in r²SCAN is typically 20 to 30% too narrow, by our tests.", "With spin–orbit coupling a gap in r²SCAN is usually too narrow, so it needn't be nearer the real one than the gap without."], "caution": "Some of these results are doubtful; see the notes after them.", "structure": {"cell": {"a": 4.725, "b": 4.754, "c": 6.751, "alpha": 73.72, "beta": 85.44, "gamma": 74.03}, "sites": [["Ac", "1a", 0, 0, 0], ["Re", "1a", 0.5509, 0.6741, 0.5073], ["O", "1a", 0.3238, 0.8127, 0.6909], ["O", "1a", 0.3392, 0.6169, 0.3326], ["O", "1a", 0.7381, 0.9354, 0.3758], ["O", "1a", 0.8057, 0.3407, 0.6251], ["F", "1a", 0.4664, 0.1269, 0.9754], ["F", "1a", 0.8932, 0.5139, 0.0378]], "relaxed_in": "r²SCAN", "starting_structure": "a calculated one from the Alexandria database"}, "values": {"refractive_index_at_long_wavelengths": 1.78, "electronic_permittivity": 3.17, "refractive_index_at_589_nm": 1.81, "refractive_index_at_589_nm_by_polarisation": {"at 15° from b": 1.79, "at 29° from a": 1.82, "at 40° from c": 1.83}, "birefringence_at_long_wavelengths": 0.036, "birefringence_at_589_nm": 0.039, "abbe_number": 35, "onset_of_direct_absorption_at_1_per_μm_eV": 5.83, "onset_above_band_gap_eV": 0.05, "onset_of_direct_absorption_at_10_per_μm_eV": 5.92, "direct_absorption_at_589_nm_per_μm": 0, "efficiency_of_an_ideal_solar_cell_0.5_μm_thick_by_direct_absorption_percent": 0.0}, "ground_state": {"method": "r²SCAN", "program": "dft", "energy_above_hull_meV_per_atom": 68, "magnetic_order": "none"}, "notes_on_the_results": {"notes": ["Every transition is moved up by 1.10 eV, which makes the least direct gap 5.83 eV, as in HSE06. The band gap in HSE06 is 5.78 eV, and without phonons nothing is absorbed between the two.", "The transition across r²SCAN's least direct gap, at Γ, is weak: its Kane energy 2|p|²/m is 0.37 eV, as a mean over polarisations. The first transition at that point whose mean Kane energy is 1 eV or more lies 0.39 eV higher. But absorption is strong just above that gap, so the transition across the least direct gap doesn't describe the edge.", "The polarisations' onsets lie close together: their spread, from where one reaches 1 per μm to where all do, is 0.04 eV.", "Up to 13 eV, the mean ε₂, smoothed by 0.1 eV, has peaks of 8.0 at 6.3 eV, 3.2 at 8.6 eV, 3.9 at 10.3 eV and 4.3 at 12.1 eV.", "Spin–orbit coupling, which is left out, narrows the least direct gap by 0.06 eV, and may move the onsets by as much."]}, "run_times": {"this_property": ["HSE06 single point with band energies (8 atoms, 48 k-points, bands at 5 k-points): 32 s on 16 vCPUs (Intel Xeon).", "r²SCAN single point with independent-particle optics, 2 runs (8 atoms, 120 k-points): 1.7 min (1 k-point for the optics, 35 empty bands) and 13 min (46 empty bands, k·p interpolation between the k-points) on 4 vCPUs (Intel Xeon).", "Together these used 69 vCPU-minutes."]}}